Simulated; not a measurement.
{"formula": "CaLa9Cr5Ti5O30", "space_group": "P1", "property": "refractive index and optical absorption", "method": {"name": "r²SCAN+U by independent particles, moved to HSE06's gap, without excitons, local fields, phonons or spin–orbit coupling", "program": "dft", "known_error": "We have no test on magnets, and in our tests on 54 other crystals with direct gaps over 1.2 eV, it missed the refractive index measured below the gap by 3% on average."}, "notes": ["In a magnet one shift for all transitions is crude, and those within an ion's own shell, which colour many such crystals, are missing. r²SCAN+U misplaces the f levels of La, so the transitions from or to them are unreliable.", "HSE06 can hold up moments and open a false gap in a compound that is really a metal, as many with one d electron or a mixed valence are.", "The onsets share the error of HSE06's gap. In our tests on 44 magnetic insulators of 3d metals, HSE06 missed the measured gap, mostly an edge of absorption, by 0.7 eV on average, and was usually too wide.", "Coordinates of k are in the reciprocal axes of the conventional cell.", "The remaining notes are on the crystal's structure and ground state.", "In our tests on oxides, the gap in r²SCAN with a U missed measured ones by 0.5 eV on average, and was about as often too wide as too narrow.", "r²SCAN+U can choose the wrong magnetic order, or give one to a crystal that really has none."], "caution": "The crystal's structure or ground state is in some doubt; see the notes after the results.", "values": {"refractive_index_at_long_wavelengths": 2.31, "electronic_permittivity": 5.35, "refractive_index_at_589_nm": 2.24, "refractive_index_at_589_nm_by_polarisation": {"at 21° from c": 1.88, "at 31° from a": 2.06, "at 26° from b": 2.7}, "birefringence_at_long_wavelengths": 0.03, "birefringence_at_589_nm": 0.811, "abbe_number": null, "onset_of_direct_absorption_at_1_per_μm_eV": 1.78, "onset_above_band_gap_eV": 0.13, "onset_of_direct_absorption_at_10_per_μm_eV": 1.94, "direct_absorption_at_589_nm_per_μm": 7.3, "efficiency_of_an_ideal_solar_cell_0.5_μm_thick_by_direct_absorption_percent": 25.2}, "structure": {"cell": {"a": 5.534, "b": 9.611, "c": 12.336, "alpha": 75.16, "beta": 77.86, "gamma": 73.96}, "sites": [["Ca", "1a", -0.0164, 0.0033, 0.0047], ["La", "1a", 0.0061, 0.4969, 0.4977], ["La", "1a", 0.205, 0.8963, 0.6955], ["La", "1a", 0.1928, 0.3958, 0.2028], ["La", "1a", 0.4075, 0.2936, 0.8992], ["La", "1a", 0.3906, 0.8012, 0.4028], ["La", "1a", 0.6, 0.204, 0.5978], ["La", "1a", 0.6038, 0.6881, 0.0974], ["La", "1a", 0.7993, 0.5971, 0.7973], ["La", "1a", 0.8038, 0.0949, 0.2986], ["Cr", "1a", 0.1991, 0.1481, 0.4504], ["Cr", "1a", 0.4, 0.5498, 0.6481], ["Cr", "1a", 0.5985, 0.4457, 0.35], ["Cr", "1a", 0.7983, 0.8487, 0.5498], ["Cr", "1a", 0.8031, 0.3429, 0.0484], ["Ti", "1a", -0.001, 0.7475, 0.2479], ["Ti", "1a", 0.0015, 0.2457, 0.751], ["Ti", "1a", 0.199, 0.648, 0.9485], ["Ti", "1a", 0.4012, 0.0466, 0.1473], ["Ti", "1a", 0.5952, 0.9471, 0.8512], ["O", "1a", 0.0658, 0.4581, 0.9832], ["O", "1a", 0.0643, 0.1685, 0.1108], ["O", "1a", 0.1275, 0.2279, 0.5898], ["O", "1a", 0.0696, 0.661, 0.1065], ["O", "1a", 0.144, 0.4317, 0.7119], ["O", "1a", 0.1327, 0.7225, 0.5879], ["O", "1a", 0.2637, 0.8569, 0.1873], ["O", "1a", 0.269, 0.5654, 0.3107], ["O", "1a", 0.3282, 0.6282, 0.7881], ["O", "1a", 0.2618, 0.0675, 0.3131], ["O", "1a", 0.35, 0.1189, 0.7825], ["O", "1a", 0.3301, 0.8385, 0.9138], ["O", "1a", 0.4645, 0.976, 0.5117], ["O", "1a", 0.4614, 0.2654, 0.3846], ["O", "1a", 0.541, 0.0243, 0.9839], ["O", "1a", 0.4717, 0.471, 0.5079], ["O", "1a", 0.5479, 0.5178, 0.984], ["O", "1a", 0.5365, 0.2333, 0.1137], ["O", "1a", 0.6592, 0.6697, 0.5811], ["O", "1a", 0.6602, 0.3802, 0.7106], ["O", "1a", 0.7334, 0.4242, 0.1896], ["O", "1a", 0.6702, 0.8652, 0.71], ["O", "1a", 0.7305, 0.9263, 0.1867], ["O", "1a", 0.7369, 0.627, 0.3149], ["O", "1a", 0.8563, 0.0624, 0.7786], ["O", "1a", 0.8516, 0.7716, 0.909], ["O", "1a", 0.9212, 0.8287, 0.393], ["O", "1a", 0.8769, 0.2627, 0.9087], ["O", "1a", 0.9409, 0.0274, 0.5188], ["O", "1a", 0.9324, 0.3203, 0.391]], "relaxed_in": "r²SCAN+U (U = 1 eV on Cr and 1.4 eV on Ti)", "starting_structure": "a calculated one from the Materials Project"}, "ground_state": {"method": "r²SCAN+U", "program": "dft", "energy_above_hull_meV_per_atom": 17, "magnetic_order": "ferrimagnetic", "kind_of_order_is_decided_in_this_method": false}, "notes_on_the_results": {"notes": ["Every transition is moved up by 0.76 eV, which makes the least direct gap 1.75 eV, as in HSE06. The band gap in HSE06 is 1.65 eV, and without phonons nothing is absorbed between the two.", "The transition across r²SCAN+U's least direct gap, at the zone-boundary point k = (0.5, 0, 0.5), is weak: its Kane energy 2|p|²/m is 0.02 eV, as a mean over polarisations. No transition at that point up to 3.0 eV higher has a mean Kane energy of 1 eV.", "The polarisations' onsets lie close together: their spread, from where one reaches 1 per μm to where all do, is 0.07 eV.", "Up to 9 eV, the mean ε₂, smoothed by 0.1 eV, has peaks of 2.3 at 2.0 eV, 0.78 at 3.2 eV and 6.5 at 6.7 eV.", "Light of 589 nm lies above the direct gap, so the index there is the real part of a complex one, which we haven't tested and which can change fast with the wavelength. The mean index doesn't rise from 656 nm to 486, where it is 2.64 and 2.18, so it has no Abbe number.", "Sunlight (AM1.5G) offers 24.1 mA/cm² above the band gap of 1.65 eV, of which a film 500 nm thick on a mirror, with no reflection at its front, absorbs 20.3 by direct transitions. With only the radiative loss of a perfect absorber with that gap, a film's efficiency would be 25.2%.", "The remaining notes are on the crystal's structure and ground state.", "The lowest calculated mixture of competing phases rests on the fitted energy of Cr, with which that metal's compounds are usually off by 0.1 eV for each of its atoms, and seldom by over 0.3. Alloys and other metal-rich compounds of Cr are left out in r²SCAN+U, and one of them might lower the mixture.", "The magnetic order is undecided, since the lowest states are too close to rank with confidence."]}, "run_times": {"this_property": ["HSE06 single point with band energies (50 atoms, 16 k-points, bands at 4 k-points, spin-polarised): 9.7 min on 32 vCPUs (Intel Xeon).", "r²SCAN+U single point with independent-particle optics (50 atoms, 80 k-points, 20-point k-mesh for the optics, 509 bands, k·p interpolation between the k-points, spin-polarised): 13 min on 16 vCPUs (Intel Xeon).", "r²SCAN+U single point with independent-particle optics (50 atoms, 80 k-points, 1 k-point for the optics, 225 empty bands, spin-polarised): 25 min on 16 vCPUs (Intel Xeon).", "Together these used 15 vCPU-hours."]}}